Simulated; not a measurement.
{"material": "amorphous B₂Si₂O₇ on monolayer MoS₂", "family": "amorphous insulators on monolayer channels", "design": {"channel": "MoS2", "host": "B", "guest": "Si", "share": 0.5, "nitrogen": 0}, "what": "one periodic stack of amorphous B₂Si₂O₇ and monolayer MoS₂, with two interfaces", "formula": "Mo12B24H8O88S24Si24", "method": "A stack is periodic, with one perfect trigonal prismatic sheet of 12 formula units between the two faces of a film of the insulator. The film was melted and quenched alone by the learned potential PET-MAD, with every mass set to 25 u, and four hydrogens on each face, which extra anions balance (two H₂O in an oxide). Restraints kept it within 21 Å, the anions apart, and each hydrogen on an anion near its face. That potential, with D3's dispersion, laid the sheet on the film and set the stack's height. Then r²SCAN+rVV10 relaxed its atoms for up to about eight steps at Γ, and r²SCAN at one other k-point lined up the sheet and the film's middle by the potentials at their atoms. The insulator's edges are medians over 6 cells of the glass alone, which PET-MAD quenched and r²SCAN relaxed. They are from PBE0 with 1/ε∞ of exact exchange, in one snapshot of PET-MAD's zero-point and 300 K vibrations. The sheet is cut from the 2H crystal, as r²SCAN+rVV10 relaxes that. Its edges are the free sheet's in HSE06, each moved as spin–orbit coupling moves r²SCAN's. The code is our DFT code, but for the crystal, the spin–orbit shifts and the glass's ε∞, which are VASP's.", "check_against_measurements": {"summary": "This method failed its check, against 20 barriers for holes by photoemission on MoS₂ and WS₂ of one or more layers. A change of insulator was 1.31 eV off (root mean square), where 0.5 was allowed and predicting no change gives 1.28. The values were 1.0 eV off, and the worst, one each of TiO₂ and ZnO, 2.5 eV. Three changes of channel on silica were 0.95 eV off, against 0.57. Six conduction edges by internal photoemission were from 0.4 eV too low to 1.4 eV too high. These figures are from before hydrogen was tethered to the anions in the melt. The channel's gap, which the barrier for electrons subtracts, is unchecked, as are the density, the permittivity and the bonds.", "properties": {}}, "caveats": ["The barriers rest on the dipoles of the film's faces, which the potential and the assumed amount of hydrogen set, and the standard errors leave that out. The potential feels no long-range field, and nothing keeps a film unpolarised. So a stack's barriers are for the film's middle, between faces whose own can differ by 2 eV. An insulator that is grown on a sheet may meet it quite differently, and its screening of the sheet's gap isn't included.", "A stack has a gap if r²SCAN gives it over 0.3 eV at its one k-point. The others are averaged in, and the mean is unsound if they are the majority.", "By our own rule, a cell is partly crystallised if its cations' strongest Bragg peak is over half a perfect crystal's. Glassy ones have 0.15 to 0.4 of it, and some lie between.", "The hybrid's gaps of these glasses can miss those of real films by about 2 eV either way. Silica's is 9.9 eV against a measured 8.9 (Afanas'ev and Stesmans, 2000).", "The quick quench leaves defects in some films, such as molecules of water, or silicon with under four anions."], "against_photoemission": "This very pair wasn't compared. In the check's SiO₂ on monolayer MoS₂, the insulator's conduction edge over the channel's valence edge is 1.41 eV above one group's measured value. In the check's SiO₂ on multilayer MoS₂, the insulator's conduction edge over the channel's valence edge is 0.97 eV above one group's measured value. This design may miss by another amount.", "this_stack": {"electron_barrier_ev": 3.226, "hole_barrier_ev": 5.11, "r2scan_gap_at_one_k_point_ev": 2.127}, "mean_of_all_stacks": {"electron_barrier_ev": 3.358, "hole_barrier_ev": 4.98, "percent_with_a_gap": 100.0}, "partly_crystallised": false, "strongest_bragg_peak_of_the_cations": 0.208, "closest_pair_across_without_hydrogen": {"atoms": "S–O", "angstrom": 3.08}, "hydrogens_on_no_anion": 0, "oxygens_with_two_or_more_hydrogens": 1, "silicons_with_under_four_anions": 0, "quench_ps": 13.8, "structure_from_learned_potential": {"lattice_angstrom": [[11.0, 0.0, 0.0], [-5.5, 9.526, 0.0], [0.0, 0.0, 26.983]], "sites_fractional": [["Mo", 0.1702, 0.6561, 0.0543], ["S", 0.8378, 0.3235, 0.9982], ["S", 0.8372, 0.3231, 0.1127], ["Mo", 0.3368, 0.989, 0.0537], ["S", 0.0032, 0.6554, 0.9967], ["S", 0.0039, 0.6573, 0.1119], ["Mo", 0.1695, 0.1547, 0.0539], ["S", 0.8377, 0.8237, 0.9964], ["S", 0.8374, 0.8231, 0.1116], ["Mo", 0.3374, 0.4895, 0.0539], ["S", 0.0032, 0.1559, 0.9968], ["S", 0.0039, 0.1553, 0.112], ["Mo", 0.5047, 0.8235, 0.0539], ["S", 0.1696, 0.4887, 0.9968], ["S", 0.1719, 0.4904, 0.112], ["Mo", 0.5037, 0.3225, 0.054], ["S", 0.1696, 0.9884, 0.9961], ["S", 0.1706, 0.9886, 0.1113], ["Mo", 0.671, 0.6567, 0.0538], ["S", 0.3369, 0.3224, 0.9964], ["S", 0.3362, 0.3222, 0.1113], ["Mo", 0.8375, 0.9895, 0.0544], ["S", 0.504, 0.6567, 0.9962], ["S", 0.5044, 0.6572, 0.1109], ["Mo", 0.6707, 0.1559, 0.0549], ["S", 0.3367, 0.8221, 0.9962], ["S", 0.3382, 0.8237, 0.1114], ["Mo", 0.8371, 0.4899, 0.0548], ["S", 0.505, 0.1564, 0.9966], ["S", 0.5027, 0.1558, 0.1118], ["Mo", 0.0035, 0.8225, 0.054], ["S", 0.6712, 0.4894, 0.9965], ["S", 0.6693, 0.4899, 0.1118], ["Mo", 0.0039, 0.322, 0.0549], ["S", 0.6722, 0.9909, 0.9969], ["S", 0.6707, 0.9891, 0.1122], ["Si", 0.2149, 0.2775, 0.6527], ["O", 0.8872, 0.687, 0.5219], ["O", 0.1855, 0.1894, 0.7952], ["O", 0.6902, 0.9473, 0.2784], ["O", 0.2472, 0.3379, 0.7088], ["O", 0.1891, 0.783, 0.2161], ["O", 0.6279, 0.8396, 0.8763], ["Si", 0.9496, 0.0303, 0.6924], ["O", 0.4314, 0.6165, 0.5584], ["O", 0.8484, 0.4864, 0.7253], ["Si", 0.9027, 0.7569, 0.8313], ["O", 0.1611, 0.6687, 0.6497], ["O", 0.5601, 0.824, 0.4974], ["Si", 0.7308, 0.728, 0.6438], ["O", 0.5069, 0.4285, 0.5904], ["O", 0.9989, 0.7527, 0.6], ["O", 0.7838, 0.7507, 0.5863], ["O", 0.5099, 0.7731, 0.2188], ["O", 0.6629, 0.42, 0.3506], ["O", 0.7712, 0.0183, 0.3593], ["O", 0.2122, 0.8432, 0.5014], ["Si", 0.413, 0.8834, 0.3779], ["O", 0.4443, 0.9429, 0.5887], ["O", 0.9531, 0.2876, 0.8018], ["Si", 0.0888, 0.6449, 0.8384], ["Si", 0.8526, 0.0887, 0.4104], ["B", 0.9548, 0.3663, 0.3815], ["O", 0.5259, 0.8715, 0.3427], ["Si", 0.784, 0.4776, 0.671], ["B", 0.9064, 0.578, 0.7632], ["B", 0.9616, 0.6378, 0.4257], ["O", 0.092, 0.6038, 0.5556], ["B", 0.4837, 0.9502, 0.6371], ["Si", 0.1186, 0.0258, 0.7808], ["O", 0.9966, 0.7075, 0.8635], ["O", 0.0868, 0.935, 0.4582], ["Si", 0.1214, 0.6391, 0.3535], ["B", 0.5592, 0.0955, 0.7607], ["O", 0.6678, 0.0693, 0.8827], ["O", 0.472, 0.9334, 0.4326], ["O", 0.1566, 0.3206, 0.8588], ["B", 0.5223, 0.4931, 0.4708], ["O", 0.6501, 0.5648, 0.4933], ["O", 0.0353, 0.6029, 0.4587], ["O", 0.4438, 0.5561, 0.4652], ["B", 0.7899, 0.6258, 0.4848], ["Si", 0.0885, 0.1738, 0.2537], ["O", 0.0755, 0.8455, 0.2757], ["O", 0.3315, 0.0771, 0.4739], ["O", 0.4864, 0.3127, 0.8746], ["O", 0.074, 0.4749, 0.3618], ["Si", 0.2849, 0.7128, 0.69], ["O", 0.5278, 0.1068, 0.2456], ["O", 0.507, 0.1459, 0.7252], ["O", 0.4326, 0.2293, 0.3344], ["B", 0.0701, 0.0464, 0.4433], ["B", 0.2098, 0.9499, 0.4774], ["B", 0.5813, 0.1863, 0.6811], ["O", 0.5076, 0.4505, 0.2984], ["O", 0.9931, 0.9224, 0.8181], ["O", 0.5278, 0.5934, 0.8749], ["B", 0.8891, 0.7311, 0.5694], ["O", 0.3754, 0.9979, 0.3547], ["O", 0.7271, 0.3103, 0.8905], ["O", 0.0491, 0.1524, 0.6517], ["Si", 0.0009, 0.9297, 0.2561], ["O", 0.8202, 0.8828, 0.6704], ["O", 0.4646, 0.3535, 0.4575], ["O", 0.9031, 0.2499, 0.8961], ["O", 0.2899, 0.5772, 0.7121], ["O", 0.2488, 0.7732, 0.8312], ["Si", 0.8311, 0.1398, 0.7787], ["O", 0.5589, 0.6542, 0.6422], ["O", 0.3042, 0.2044, 0.6332], ["B", 0.6624, 0.9486, 0.3289], ["O", 0.261, 0.4386, 0.7849], ["O", 0.8966, 0.4952, 0.6283], ["O", 0.475, 0.9817, 0.7895], ["O", 0.2822, 0.6526, 0.4893], ["O", 0.2741, 0.7325, 0.3786], ["B", 0.4708, 0.1364, 0.3523], ["B", 0.2043, 0.3142, 0.8116], ["O", 0.5673, 0.0686, 0.5171], ["Si", 0.4456, 0.5333, 0.6044], ["O", 0.7432, 0.0638, 0.4543], ["O", 0.836, 0.6258, 0.438], ["O", 0.5835, 0.0824, 0.6536], ["O", 0.2395, 0.9854, 0.7858], ["Si", 0.4057, 0.3868, 0.2503], ["O", 0.8409, 0.8198, 0.2393], ["Si", 0.3053, 0.8838, 0.7849], ["O", 0.2439, 0.2989, 0.2672], ["B", 0.5342, 0.3685, 0.3292], ["O", 0.2582, 0.7947, 0.7344], ["O", 0.0095, 0.0485, 0.2959], ["O", 0.1776, 0.1831, 0.4482], ["O", 0.7558, 0.6084, 0.6688], ["O", 0.7792, 0.0107, 0.8182], ["O", 0.4329, 0.8313, 0.6654], ["O", 0.302, 0.242, 0.5362], ["O", 0.8533, 0.6601, 0.7809], ["O", 0.9581, 0.2531, 0.3994], ["O", 0.022, 0.5847, 0.7842], ["O", 0.0095, 0.6759, 0.3784], ["B", 0.6436, 0.7246, 0.8703], ["O", 0.7015, 0.1633, 0.7656], ["B", 0.4852, 0.1864, 0.2339], ["B", 0.135, 0.7671, 0.2624], ["O", 0.9426, 0.0153, 0.4259], ["O", 0.6072, 0.1857, 0.3684], ["Si", 0.4301, 0.665, 0.5027], ["O", 0.8841, 0.0999, 0.7291], ["O", 0.055, 0.9981, 0.725], ["O", 0.6482, 0.3222, 0.6652], ["O", 0.1364, 0.6717, 0.2946], ["O", 0.7685, 0.7306, 0.8629], ["Si", 0.1516, 0.6746, 0.502], ["O", 0.8361, 0.3781, 0.3833], ["B", 0.2667, 0.4539, 0.734], ["Si", 0.4021, 0.2597, 0.5835], ["O", 0.4438, 0.275, 0.2222], ["O", 0.9955, 0.2425, 0.2362], ["Si", 0.5861, 0.9724, 0.4761], ["B", 0.703, 0.3276, 0.3681], ["B", 0.4969, 0.0621, 0.5592], ["O", 0.2816, 0.4257, 0.6213], ["O", 0.0796, 0.5123, 0.8675], ["Si", 0.041, 0.6306, 0.6085], ["Si", 0.0235, 0.347, 0.8567], ["O", 0.4365, 0.5046, 0.2101], ["B", 0.7621, 0.2095, 0.8899], ["B", 0.5977, 0.86, 0.2472], ["O", 0.0877, 0.0564, 0.2144], ["Si", 0.3212, 0.2196, 0.4779], ["O", 0.4821, 0.1742, 0.5727], ["B", 0.6941, 0.9744, 0.859], ["H", 0.463, 0.6029, 0.2168], ["H", 0.2415, 0.7353, 0.2113], ["H", 0.0426, 0.3431, 0.2349], ["H", 0.8237, 0.736, 0.2222], ["H", 0.4024, 0.2639, 0.8942], ["H", 0.4425, 0.5964, 0.8797], ["H", 0.6298, 0.2879, 0.885], ["H", 0.5103, 0.4106, 0.8755]]}, "structure_after_r2scan": {"lattice_angstrom": [[11.0, 0.0, 0.0], [-5.5, 9.526, 0.0], [0.0, 0.0, 26.983]], "sites_fractional": [["Mo", 0.2111, 0.6881, 0.055], ["S", 0.8783, 0.3561, 0.9981], ["S", 0.8781, 0.3549, 0.1133], ["Mo", 0.3775, 0.021, 0.0546], ["S", 0.0441, 0.6877, 0.9972], ["S", 0.0446, 0.6883, 0.113], ["Mo", 0.2107, 0.1873, 0.0545], ["S", 0.8781, 0.8552, 0.9971], ["S", 0.8775, 0.8539, 0.1128], ["Mo", 0.3778, 0.5216, 0.0544], ["S", 0.0437, 0.1879, 0.9971], ["S", 0.0455, 0.1885, 0.1129], ["Mo", 0.5446, 0.8549, 0.0548], ["S", 0.2104, 0.5213, 0.9968], ["S", 0.2122, 0.5219, 0.1129], ["Mo", 0.5445, 0.3546, 0.0544], ["S", 0.2107, 0.0206, 0.9966], ["S", 0.2117, 0.0216, 0.1127], ["Mo", 0.711, 0.6879, 0.0547], ["S", 0.3774, 0.3543, 0.9965], ["S", 0.377, 0.3543, 0.1115], ["Mo", 0.878, 0.0215, 0.0554], ["S", 0.5449, 0.6886, 0.9967], ["S", 0.5443, 0.6879, 0.1123], ["Mo", 0.7114, 0.1881, 0.0553], ["S", 0.3776, 0.8543, 0.9968], ["S", 0.3781, 0.855, 0.1126], ["Mo", 0.8776, 0.5218, 0.0553], ["S", 0.5446, 0.1873, 0.997], ["S", 0.5438, 0.1881, 0.1126], ["Mo", 0.0446, 0.8547, 0.055], ["S", 0.7117, 0.5216, 0.9968], ["S", 0.71, 0.5211, 0.1129], ["Mo", 0.0448, 0.3549, 0.0552], ["S", 0.7122, 0.0218, 0.9975], ["S", 0.7107, 0.0208, 0.1133], ["Si", 0.2112, 0.2738, 0.6523], ["O", 0.8767, 0.6749, 0.5211], ["O", 0.1749, 0.185, 0.7938], ["O", 0.6629, 0.9488, 0.2781], ["O", 0.2463, 0.3363, 0.7078], ["O", 0.2289, 0.8185, 0.224], ["O", 0.6118, 0.8328, 0.8737], ["Si", 0.9429, 0.0273, 0.6919], ["O", 0.4288, 0.6115, 0.5568], ["O", 0.8354, 0.4821, 0.7258], ["Si", 0.8903, 0.7532, 0.8317], ["O", 0.1525, 0.6651, 0.6498], ["O", 0.5486, 0.8155, 0.4938], ["Si", 0.7247, 0.7256, 0.6424], ["O", 0.5031, 0.4247, 0.5899], ["O", 0.9898, 0.7449, 0.5989], ["O", 0.7768, 0.7461, 0.5847], ["O", 0.4616, 0.7703, 0.2258], ["O", 0.6493, 0.4001, 0.3469], ["O", 0.7731, 0.0112, 0.3558], ["O", 0.2014, 0.8301, 0.5012], ["Si", 0.4073, 0.8683, 0.378], ["O", 0.4355, 0.9396, 0.5881], ["O", 0.939, 0.2823, 0.8013], ["Si", 0.0763, 0.6397, 0.8387], ["Si", 0.8456, 0.0782, 0.4084], ["B", 0.9491, 0.3538, 0.3777], ["O", 0.5272, 0.8502, 0.3498], ["Si", 0.7741, 0.4732, 0.6711], ["B", 0.8937, 0.5748, 0.7636], ["B", 0.9549, 0.6249, 0.425], ["O", 0.0823, 0.5934, 0.5559], ["B", 0.4741, 0.947, 0.6368], ["Si", 0.1078, 0.0206, 0.7809], ["O", 0.9844, 0.7033, 0.8634], ["O", 0.0772, 0.9226, 0.4577], ["Si", 0.1198, 0.6285, 0.3529], ["B", 0.547, 0.0904, 0.7598], ["O", 0.6557, 0.0639, 0.8819], ["O", 0.4588, 0.9336, 0.4323], ["O", 0.144, 0.3154, 0.8573], ["B", 0.5128, 0.4815, 0.4693], ["O", 0.6414, 0.5513, 0.4912], ["O", 0.0253, 0.5879, 0.4587], ["O", 0.4364, 0.5469, 0.4638], ["B", 0.7813, 0.6137, 0.4833], ["Si", 0.0673, 0.151, 0.258], ["O", 0.0533, 0.8168, 0.2739], ["O", 0.3205, 0.0661, 0.4761], ["O", 0.4733, 0.304, 0.8748], ["O", 0.0705, 0.4636, 0.36], ["Si", 0.2773, 0.709, 0.6899], ["O", 0.5163, 0.1032, 0.2419], ["O", 0.4934, 0.1412, 0.7247], ["O", 0.4216, 0.2063, 0.3298], ["B", 0.0598, 0.0342, 0.4434], ["B", 0.1994, 0.9379, 0.4778], ["B", 0.5695, 0.1827, 0.6811], ["O", 0.4875, 0.4311, 0.2985], ["O", 0.9816, 0.9187, 0.8181], ["O", 0.513, 0.5867, 0.8695], ["B", 0.8799, 0.7223, 0.568], ["O", 0.3731, 0.9757, 0.3473], ["O", 0.7194, 0.3064, 0.8905], ["O", 0.0449, 0.15, 0.6517], ["Si", 0.9809, 0.9074, 0.2605], ["O", 0.8144, 0.8806, 0.6687], ["O", 0.4529, 0.3415, 0.4563], ["O", 0.8916, 0.2407, 0.8956], ["O", 0.284, 0.5732, 0.7105], ["O", 0.2372, 0.7669, 0.8312], ["Si", 0.8193, 0.1348, 0.7775], ["O", 0.5528, 0.6515, 0.6409], ["O", 0.3006, 0.2003, 0.6328], ["B", 0.6552, 0.9392, 0.3299], ["O", 0.2495, 0.434, 0.7837], ["O", 0.8879, 0.4891, 0.6291], ["O", 0.4642, 0.9783, 0.7895], ["O", 0.2716, 0.6392, 0.4894], ["O", 0.2686, 0.718, 0.3813], ["B", 0.466, 0.1151, 0.344], ["B", 0.1924, 0.3091, 0.8106], ["O", 0.5634, 0.0624, 0.5167], ["Si", 0.4409, 0.5292, 0.6033], ["O", 0.7313, 0.0535, 0.4506], ["O", 0.8296, 0.6146, 0.4367], ["O", 0.5723, 0.0797, 0.6533], ["O", 0.227, 0.9781, 0.7855], ["Si", 0.3875, 0.3748, 0.2494], ["O", 0.8153, 0.8003, 0.2507], ["Si", 0.2945, 0.8781, 0.7853], ["O", 0.2256, 0.2791, 0.2644], ["B", 0.5188, 0.3477, 0.3264], ["O", 0.2507, 0.7895, 0.7346], ["O", 0.0095, 0.0307, 0.3022], ["O", 0.1667, 0.1708, 0.449], ["O", 0.7489, 0.6057, 0.6674], ["O", 0.7649, 0.005, 0.8165], ["O", 0.4243, 0.8281, 0.6649], ["O", 0.296, 0.238, 0.5361], ["O", 0.8411, 0.6571, 0.781], ["O", 0.9513, 0.2431, 0.3987], ["O", 0.0099, 0.5816, 0.7842], ["O", 0.006, 0.6633, 0.378], ["B", 0.6288, 0.7187, 0.8679], ["O", 0.6897, 0.1564, 0.7624], ["B", 0.4728, 0.1816, 0.2293], ["B", 0.1448, 0.77, 0.264], ["O", 0.9323, 0.0033, 0.4262], ["O", 0.6048, 0.1664, 0.3576], ["Si", 0.4219, 0.6557, 0.5009], ["O", 0.8762, 0.0965, 0.7282], ["O", 0.0452, 0.9921, 0.7248], ["O", 0.6368, 0.3189, 0.6653], ["O", 0.1439, 0.6698, 0.295], ["O", 0.7559, 0.7272, 0.8628], ["Si", 0.1414, 0.6618, 0.5019], ["O", 0.8296, 0.3642, 0.3753], ["B", 0.2604, 0.4505, 0.733], ["Si", 0.3978, 0.256, 0.583], ["O", 0.433, 0.272, 0.2188], ["O", 0.9636, 0.214, 0.2508], ["Si", 0.5761, 0.966, 0.4741], ["B", 0.6957, 0.3095, 0.3605], ["B", 0.4912, 0.0581, 0.5582], ["O", 0.2769, 0.4207, 0.6199], ["O", 0.0651, 0.5054, 0.867], ["Si", 0.032, 0.6234, 0.6086], ["Si", 0.0102, 0.3402, 0.8563], ["O", 0.4184, 0.5008, 0.2131], ["B", 0.7514, 0.2033, 0.8897], ["B", 0.5596, 0.8615, 0.2501], ["O", 0.0514, 0.0307, 0.2169], ["Si", 0.3112, 0.2093, 0.4781], ["O", 0.4786, 0.1721, 0.5709], ["B", 0.6799, 0.9687, 0.8576], ["H", 0.4303, 0.5925, 0.2213], ["H", 0.3004, 0.7912, 0.2222], ["H", 0.9987, 0.3019, 0.2338], ["H", 0.7785, 0.7034, 0.2594], ["H", 0.4047, 0.2637, 0.901], ["H", 0.4266, 0.5883, 0.8732], ["H", 0.6223, 0.2849, 0.8851], ["H", 0.4975, 0.402, 0.8739]]}, "definitions": "The barrier for holes is the channel's valence edge less the insulator's, and that for electrons is the insulator's conduction edge less the channel's. By our own rule, the glass's valence edge passes over one filled level for every 20 anions, which in oxides usually puts it 0.2 to 0.7 eV under the highest, and with nitrogen can put it further. Its conduction edge passes over up to as many empty levels that are spread over fewer than ten atoms.", "run_times": ["r²SCAN and HSE06 on the channel in our DFT code, 2 runs (3 to 12 atoms): 8 to 30 s each on 16 vCPUs (AMD EPYC, Intel Xeon).", "melt, quench and vibrations of the glass with PET-MAD, 6 runs (121 atoms): 1,122 to 1,188 s each on 4 vCPUs (Intel Xeon).", "r²SCAN relaxation of the glass in our DFT code, 6 runs (121 atoms): 136 to 361 s each on 16 vCPUs (AMD EPYC, Intel Xeon).", "levels of the glass in our DFT code, once with HSE06 and twice with dielectric-dependent PBE0, 6 runs (121 atoms): 180 to 384 s each on 16 vCPUs (AMD EPYC, Intel Xeon).", "melt and quench of the film with PET-MAD, 16 runs (144 atoms): 897 to 1,609 s each on 4 vCPUs (AMD EPYC, Intel Xeon).", "relaxation of the sheet on the film with PET-MAD and D3, 16 runs (180 atoms): 294 to 1,223 s each on 4 vCPUs (AMD EPYC, Intel Xeon).", "r²SCAN+rVV10 relaxation of the stack in our DFT code, 16 runs (180 atoms): 64 to 187 s each on 16 vCPUs (AMD EPYC, Intel Xeon)."]}